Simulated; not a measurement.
{"material": "amorphous Ga₀.₆Lu₀.₄O₁.₅ on 4H-SiC", "family": "amorphous insulators on GaN and silicon carbide", "design": {"channel": "4H-SiC", "host": "Ga", "guest": "Lu", "share": 0.4, "nitrogen": 0}, "what": "one periodic stack of amorphous Ga₀.₆Lu₀.₄O₁.₅ and 4H-SiC(0001), with two interfaces", "formula": "Ga25Lu17C120H24O75Si120", "method": "Quenched from the melt with the learned potential PET-MAD, and partly relaxed in r²SCAN with the channel's inner planes held. The barriers use this stack's line-up, HSE06 edges for the channel, and dielectric-dependent PBE0 edges for the vibrating glass. The channel is two mirrored halves, whose backs are capped with hydrogen and face each other across a gap.", "check_against_measurements": {"summary": "Barriers for holes were compared with 18 photoemission values from three groups, mostly of simple oxides on GaN. A change of insulator within one group's values was 0.63 eV off, against 1.03 eV for predicting no change, but among the metal oxides alone it was hardly better than predicting no change. Barriers for electrons failed the same check (1.6 eV off, no better than no change), and oxynitrides, the interface's own dipole and the other properties are unchecked.", "properties": {"barrier for holes": {"bar": "missed, with an error in a change of 0.63 eV, where 0.5 was allowed and predicting no change gives 1.03", "least_change_taken_as_resolved": "0.65 eV"}}, "failed": {"barrier for electrons": "an error in a change of 1.63 eV, against a bar of 0.50 and 1.60 for predicting no change"}}, "known_limit": "Against 12 measured cases on GaN and SiC, ten of this method's conduction edges were within about 0.8 eV, as often high as low. MgO's was about 3 eV too low, and that of an oxide of Al and Ti 1.5 eV too high. So a change in the barrier for electrons between insulators was no better than predicting none.", "caveats": ["By our own rule, a cell is partly crystallised if its cations' strongest Bragg peak is over half a perfect crystal's. Glassy ones have 0.15 to 0.4 of it, and some lie between.", "The hybrid's gaps of these glasses can miss those of real films by about 2 eV either way. Silica's is 9.9 eV against a measured 8.9 (Afanas'ev and Stesmans, 2000), and MgO's barriers on GaN are 2.3 eV for holes and 0.1 for electrons, against a measured 1.2 and 2.8 (Supardan and colleagues, 2019)."], "quench_ps": 13.8, "partly_crystallised": false, "strongest_bragg_peak_of_the_cations": 0.223, "barriers_ev": {"electrons": -0.2, "holes": 2.16}, "r2scan_gap_at_one_k_point_ev": 2.143, "largest_force_left_ev_angstrom": 0.078, "structure_from_learned_potential": {"lattice_angstrom": [[9.228, 5.328, 0.0], [-9.228, 5.328, 0.0], [0.0, 0.0, 44.53]], "sites_fractional": [["Si", 0.9987, 0.505, 0.613], ["Si", 0.1639, 0.8375, 0.6149], ["Si", 0.9942, 0.9991, 0.6156], ["Si", 0.1665, 0.3372, 0.6179], ["Si", 0.3295, 0.6691, 0.6163], ["Si", 0.3295, 0.1694, 0.6172], ["Si", 0.4948, 0.5003, 0.618], ["Si", 0.6609, 0.8329, 0.6156], ["Si", 0.4975, 0.0042, 0.6165], ["Si", 0.6671, 0.3361, 0.615], ["Si", 0.8292, 0.6667, 0.6144], ["Si", 0.8307, 0.1651, 0.6165], ["C", 0.1669, 0.6719, 0.6006], ["C", 0.332, 0.0044, 0.6021], ["C", 0.1631, 0.168, 0.6028], ["C", 0.3311, 0.5023, 0.6023], ["C", 0.4968, 0.8362, 0.6021], ["C", 0.4972, 0.3346, 0.6028], ["C", 0.6614, 0.6663, 0.6022], ["C", 0.8292, 0.9992, 0.6014], ["C", 0.6655, 0.1677, 0.6019], ["C", 0.8299, 0.5016, 0.5999], ["C", 0.9964, 0.8343, 0.6011], ["C", 0.9984, 0.3336, 0.6026], ["Si", 0.1673, 0.6679, 0.5586], ["Si", 0.3334, 0.0011, 0.5592], ["Si", 0.1662, 0.1671, 0.5596], ["Si", 0.3329, 0.5003, 0.5596], ["Si", 0.4993, 0.8339, 0.5593], ["Si", 0.4991, 0.3335, 0.5596], ["Si", 0.6651, 0.6662, 0.5593], ["Si", 0.8325, 0.9998, 0.559], ["Si", 0.6665, 0.1666, 0.5592], ["Si", 0.8324, 0.5002, 0.5582], ["Si", 0.9994, 0.8335, 0.5587], ["Si", 1.0, 0.3328, 0.5594], ["C", 0.1667, 0.5, 0.5448], ["C", 0.3333, 0.8333, 0.5448], ["C", 0.1667, 1.0, 0.5448], ["C", 0.3333, 0.3333, 0.5448], ["C", 0.5, 0.6667, 0.5448], ["C", 0.5, 0.1667, 0.5448], ["C", 0.6667, 0.5, 0.5448], ["C", 0.8333, 0.8333, 0.5448], ["C", 0.6667, 1.0, 0.5448], ["C", 0.8333, 0.3333, 0.5448], ["C", 0.0, 0.6667, 0.5448], ["C", 0.0, 0.1667, 0.5448], ["Si", 0.1667, 0.5, 0.5023], ["Si", 0.3333, 0.8333, 0.5023], ["Si", 0.1667, 1.0, 0.5023], ["Si", 0.3333, 0.3333, 0.5023], ["Si", 0.5, 0.6667, 0.5023], ["Si", 0.5, 0.1667, 0.5023], ["Si", 0.6667, 0.5, 0.5023], ["Si", 0.8333, 0.8333, 0.5023], ["Si", 0.6667, 1.0, 0.5023], ["Si", 0.8333, 0.3333, 0.5023], ["Si", 0.0, 0.6667, 0.5023], ["Si", 0.0, 0.1667, 0.5023], ["C", 0.1667, 0.6667, 0.4882], ["C", 0.3333, 0.0, 0.4882], ["C", 0.1667, 0.1667, 0.4882], ["C", 0.3333, 0.5, 0.4882], ["C", 0.5, 0.8333, 0.4882], ["C", 0.5, 0.3333, 0.4882], ["C", 0.6667, 0.6667, 0.4882], ["C", 0.8333, 0.0, 0.4882], ["C", 0.6667, 0.1667, 0.4882], ["C", 0.8333, 0.5, 0.4882], ["C", 0.0, 0.8333, 0.4882], ["C", 0.0, 0.3333, 0.4882], ["Si", 0.1667, 0.6667, 0.4458], ["Si", 0.3333, 0.0, 0.4458], ["Si", 0.1667, 0.1667, 0.4458], ["Si", 0.3333, 0.5, 0.4458], ["Si", 0.5, 0.8333, 0.4458], ["Si", 0.5, 0.3333, 0.4458], ["Si", 0.6667, 0.6667, 0.4458], ["Si", 0.8333, 0.0, 0.4458], ["Si", 0.6667, 0.1667, 0.4458], ["Si", 0.8333, 0.5, 0.4458], ["Si", 0.0, 0.8333, 0.4458], ["Si", 0.0, 0.3333, 0.4458], ["C", 1.0, 0.5, 0.4318], ["C", 0.1667, 0.8333, 0.4318], ["C", 0.0, 0.0, 0.4318], ["C", 0.1667, 0.3333, 0.4318], ["C", 0.3333, 0.6667, 0.4318], ["C", 0.3333, 0.1667, 0.4318], ["C", 0.5, 0.5, 0.4318], ["C", 0.6667, 0.8333, 0.4318], ["C", 0.5, 1.0, 0.4318], ["C", 0.6667, 0.3333, 0.4318], ["C", 0.8333, 0.6667, 0.4318], ["C", 0.8333, 0.1667, 0.4318], ["Si", 1.0, 0.5, 0.3892], ["Si", 0.1667, 0.8333, 0.3892], ["Si", 0.0, 0.0, 0.3892], ["Si", 0.1667, 0.3333, 0.3892], ["Si", 0.3333, 0.6667, 0.3892], ["Si", 0.3333, 0.1667, 0.3892], ["Si", 0.5, 0.5, 0.3892], ["Si", 0.6667, 0.8333, 0.3892], ["Si", 0.5, 1.0, 0.3892], ["Si", 0.6667, 0.3333, 0.3892], ["Si", 0.8333, 0.6667, 0.3892], ["Si", 0.8333, 0.1667, 0.3892], ["C", 0.1667, 0.6667, 0.3751], ["C", 0.3333, 0.0, 0.3751], ["C", 0.1667, 0.1667, 0.3751], ["C", 0.3333, 0.5, 0.3751], ["C", 0.5, 0.8333, 0.3751], ["C", 0.5, 0.3333, 0.3751], ["C", 0.6667, 0.6667, 0.3751], ["C", 0.8333, 0.0, 0.3751], ["C", 0.6667, 0.1667, 0.3751], ["C", 0.8333, 0.5, 0.3751], ["C", 0.0, 0.8333, 0.3751], ["C", 0.0, 0.3333, 0.3751], ["H", 0.1667, 0.6667, 0.351], ["H", 0.3333, 0.0, 0.351], ["H", 0.1667, 0.1667, 0.351], ["H", 0.3333, 0.5, 0.351], ["H", 0.5, 0.8333, 0.351], ["H", 0.5, 0.3333, 0.351], ["H", 0.6667, 0.6667, 0.351], ["H", 0.8333, 0.0, 0.351], ["H", 0.6667, 0.1667, 0.351], ["H", 0.8333, 0.5, 0.351], ["H", 0.0, 0.8333, 0.351], ["H", 0.0, 0.3333, 0.351], ["Si", 0.9973, 0.5014, 0.9999], ["Si", 0.1684, 0.8356, 0.0005], ["Si", 0.0002, 0.0043, 0.9994], ["Si", 0.1676, 0.3353, 0.9994], ["Si", 0.3346, 0.6683, 0.0002], ["Si", 0.3333, 0.17, 0.001], ["Si", 0.4996, 0.504, 0.9997], ["Si", 0.6662, 0.8345, 0.0002], ["Si", 0.5015, 0.0035, 0.0006], ["Si", 0.6663, 0.3379, 0.9996], ["Si", 0.8313, 0.669, 0.0017], ["Si", 0.8304, 0.1658, 1.0], ["C", 0.167, 0.6682, 0.0136], ["C", 0.3338, 0.0022, 0.014], ["C", 0.1667, 0.1691, 0.0141], ["C", 0.3326, 0.5021, 0.014], ["C", 0.4996, 0.8355, 0.0139], ["C", 0.4989, 0.3366, 0.014], ["C", 0.6644, 0.6685, 0.0149], ["C", 0.8325, 0.0006, 0.0142], ["C", 0.666, 0.1693, 0.014], ["C", 0.8333, 0.5022, 0.0146], ["C", 0.0022, 0.837, 0.0136], ["C", 0.9989, 0.3341, 0.0131], ["Si", 0.1667, 0.6668, 0.0566], ["Si", 0.3334, 0.0003, 0.0568], ["Si", 0.1665, 0.1672, 0.0565], ["Si", 0.3332, 0.5002, 0.0565], ["Si", 0.5001, 0.8337, 0.0566], ["Si", 0.4999, 0.3343, 0.0565], ["Si", 0.6659, 0.6668, 0.0569], ["Si", 0.8332, 1.0, 0.0565], ["Si", 0.6667, 0.1672, 0.0565], ["Si", 0.8332, 0.5, 0.0567], ["Si", 0.0006, 0.8342, 0.0565], ["Si", 0.9997, 0.3333, 0.0561], ["C", 0.1667, 0.5, 0.0706], ["C", 0.3333, 0.8333, 0.0706], ["C", 0.1667, 1.0, 0.0706], ["C", 0.3333, 0.3333, 0.0706], ["C", 0.5, 0.6667, 0.0706], ["C", 0.5, 0.1667, 0.0706], ["C", 0.6667, 0.5, 0.0706], ["C", 0.8333, 0.8333, 0.0706], ["C", 0.6667, 1.0, 0.0706], ["C", 0.8333, 0.3333, 0.0706], ["C", 0.0, 0.6667, 0.0706], ["C", 0.0, 0.1667, 0.0706], ["Si", 0.1667, 0.5, 0.1131], ["Si", 0.3333, 0.8333, 0.1131], ["Si", 0.1667, 1.0, 0.1131], ["Si", 0.3333, 0.3333, 0.1131], ["Si", 0.5, 0.6667, 0.1131], ["Si", 0.5, 0.1667, 0.1131], ["Si", 0.6667, 0.5, 0.1131], ["Si", 0.8333, 0.8333, 0.1131], ["Si", 0.6667, 1.0, 0.1131], ["Si", 0.8333, 0.3333, 0.1131], ["Si", 0.0, 0.6667, 0.1131], ["Si", 0.0, 0.1667, 0.1131], ["C", 0.1667, 0.6667, 0.1272], ["C", 0.3333, 0.0, 0.1272], ["C", 0.1667, 0.1667, 0.1272], ["C", 0.3333, 0.5, 0.1272], ["C", 0.5, 0.8333, 0.1272], ["C", 0.5, 0.3333, 0.1272], ["C", 0.6667, 0.6667, 0.1272], ["C", 0.8333, 0.0, 0.1272], ["C", 0.6667, 0.1667, 0.1272], ["C", 0.8333, 0.5, 0.1272], ["C", 0.0, 0.8333, 0.1272], ["C", 0.0, 0.3333, 0.1272], ["Si", 0.1667, 0.6667, 0.1696], ["Si", 0.3333, 0.0, 0.1696], ["Si", 0.1667, 0.1667, 0.1696], ["Si", 0.3333, 0.5, 0.1696], ["Si", 0.5, 0.8333, 0.1696], ["Si", 0.5, 0.3333, 0.1696], ["Si", 0.6667, 0.6667, 0.1696], ["Si", 0.8333, 0.0, 0.1696], ["Si", 0.6667, 0.1667, 0.1696], ["Si", 0.8333, 0.5, 0.1696], ["Si", 0.0, 0.8333, 0.1696], ["Si", 0.0, 0.3333, 0.1696], ["C", 1.0, 0.5, 0.1836], ["C", 0.1667, 0.8333, 0.1836], ["C", 0.0, 0.0, 0.1836], ["C", 0.1667, 0.3333, 0.1836], ["C", 0.3333, 0.6667, 0.1836], ["C", 0.3333, 0.1667, 0.1836], ["C", 0.5, 0.5, 0.1836], ["C", 0.6667, 0.8333, 0.1836], ["C", 0.5, 1.0, 0.1836], ["C", 0.6667, 0.3333, 0.1836], ["C", 0.8333, 0.6667, 0.1836], ["C", 0.8333, 0.1667, 0.1836], ["Si", 1.0, 0.5, 0.2262], ["Si", 0.1667, 0.8333, 0.2262], ["Si", 0.0, 0.0, 0.2262], ["Si", 0.1667, 0.3333, 0.2262], ["Si", 0.3333, 0.6667, 0.2262], ["Si", 0.3333, 0.1667, 0.2262], ["Si", 0.5, 0.5, 0.2262], ["Si", 0.6667, 0.8333, 0.2262], ["Si", 0.5, 1.0, 0.2262], ["Si", 0.6667, 0.3333, 0.2262], ["Si", 0.8333, 0.6667, 0.2262], ["Si", 0.8333, 0.1667, 0.2262], ["C", 0.1667, 0.6667, 0.2403], ["C", 0.3333, 0.0, 0.2403], ["C", 0.1667, 0.1667, 0.2403], ["C", 0.3333, 0.5, 0.2403], ["C", 0.5, 0.8333, 0.2403], ["C", 0.5, 0.3333, 0.2403], ["C", 0.6667, 0.6667, 0.2403], ["C", 0.8333, 0.0, 0.2403], ["C", 0.6667, 0.1667, 0.2403], ["C", 0.8333, 0.5, 0.2403], ["C", 0.0, 0.8333, 0.2403], ["C", 0.0, 0.3333, 0.2403], ["H", 0.1667, 0.6667, 0.2644], ["H", 0.3333, 0.0, 0.2644], ["H", 0.1667, 0.1667, 0.2644], ["H", 0.3333, 0.5, 0.2644], ["H", 0.5, 0.8333, 0.2644], ["H", 0.5, 0.3333, 0.2644], ["H", 0.6667, 0.6667, 0.2644], ["H", 0.8333, 0.0, 0.2644], ["H", 0.6667, 0.1667, 0.2644], ["H", 0.8333, 0.5, 0.2644], ["H", 0.0, 0.8333, 0.2644], ["H", 0.0, 0.3333, 0.2644], ["O", 0.1607, 0.8557, 0.6517], ["Lu", 0.691, 0.2025, 0.6872], ["O", 0.8867, 0.7533, 0.8181], ["O", 0.1644, 0.2641, 0.7881], ["O", 0.9848, 0.664, 0.6964], ["O", 0.0308, 0.3595, 0.8967], ["O", 0.0146, 0.0623, 0.8406], ["O", 0.6859, 0.3447, 0.6518], ["O", 0.4723, 0.2795, 0.7715], ["O", 0.1563, 0.2599, 0.7153], ["O", 0.6655, 0.6747, 0.748], ["O", 0.143, 0.8492, 0.8598], ["O", 0.7145, 0.9175, 0.8], ["Ga", 0.6641, 0.0303, 0.9367], ["O", 0.3128, 0.1631, 0.8267], ["Lu", 0.5479, 0.5715, 0.8707], ["O", 0.7578, 0.7991, 0.8649], ["O", 0.6535, 0.8326, 0.6531], ["Ga", 0.836, 0.8973, 0.8285], ["O", 0.7076, 0.4706, 0.7082], ["O", 0.4939, 0.5111, 0.9628], ["Lu", 0.1925, 0.0682, 0.8669], ["O", 0.692, 0.2549, 0.7379], ["O", 0.4928, 0.0122, 0.6539], ["Ga", 0.8477, 0.8135, 0.7399], ["Ga", 0.2046, 0.5138, 0.8825], ["Ga", 0.6179, 0.9954, 0.8212], ["Lu", 0.8344, 0.277, 0.8707], ["O", 0.8297, 0.6632, 0.6516], ["O", 0.3633, 0.5307, 0.9064], ["O", 0.8877, 0.5232, 0.8647], ["Ga", 0.2615, 0.8176, 0.833], ["Ga", 0.0361, 0.6867, 0.8834], ["O", 0.4477, 0.6634, 0.7139], ["Ga", 0.3299, 0.5768, 0.8247], ["O", 0.4321, 0.378, 0.7114], ["O", 0.9078, 0.3888, 0.6967], ["Lu", 0.5053, 0.7219, 0.7597], ["O", 0.139, 0.9726, 0.7018], ["Ga", 0.8404, 0.5071, 0.6728], ["O", 0.3335, 0.1626, 0.9637], ["Lu", 0.4858, 0.8361, 0.6844], ["O", 0.822, 0.155, 0.9633], ["Ga", 0.1641, 0.6568, 0.9448], ["O", 0.9976, 0.0097, 0.9629], ["O", 0.9425, 0.3164, 0.7623], ["Lu", 0.166, 0.4079, 0.7508], ["Ga", 0.9945, 0.7214, 0.7901], ["O", 0.9742, 0.982, 0.6529], ["Lu", 0.145, 0.6015, 0.6868], ["O", 0.2544, 0.4063, 0.8496], ["Ga", 0.4993, 0.6833, 0.9356], ["O", 0.3345, 0.6701, 0.9622], ["O", 0.9646, 0.7357, 0.7512], ["Ga", 0.3007, 0.3155, 0.6796], ["O", 0.004, 0.5145, 0.9631], ["O", 0.8208, 0.1432, 0.6534], ["O", 0.8684, 0.5086, 0.7978], ["O", 0.2031, 0.0329, 0.7593], ["Ga", 0.6783, 0.9003, 0.883], ["O", 0.9341, 0.7083, 0.9134], ["O", 0.1729, 0.6574, 0.9045], ["O", 0.1851, 0.7876, 0.7946], ["Lu", 0.5367, 0.2474, 0.8167], ["Ga", 0.3118, 0.0066, 0.6791], ["O", 0.4411, 0.9747, 0.8286], ["Ga", 0.9911, 0.8259, 0.677], ["O", 0.7033, 0.0122, 0.7046], ["O", 0.6583, 0.8338, 0.9632], ["O", 0.1767, 0.343, 0.6547], ["O", 0.3261, 0.6765, 0.6531], ["Ga", 0.5441, 0.2071, 0.8951], ["O", 0.2969, 0.8329, 0.7], ["Lu", 0.8572, 0.8414, 0.9323], ["O", 0.6916, 0.1761, 0.7996], ["Ga", 0.1012, 0.2542, 0.8269], ["O", 0.4994, 0.0071, 0.9627], ["O", 0.605, 0.4709, 0.8348], ["O", 0.9197, 0.0074, 0.7477], ["O", 0.7255, 0.0458, 0.8562], ["Lu", 0.2669, 0.8667, 0.746], ["Ga", 0.103, 0.0794, 0.73], ["Lu", 0.0059, 0.2047, 0.93], ["O", 0.6673, 0.3511, 0.9638], ["O", 0.6491, 0.6633, 0.9158], ["Ga", 0.7988, 0.562, 0.8333], ["O", 0.175, 0.3316, 0.9627], ["Ga", 0.2809, 0.1834, 0.7852], ["O", 0.4605, 0.1213, 0.7064], ["Lu", 0.7301, 0.0861, 0.7527], ["O", 0.1387, 0.5873, 0.7366], ["O", 0.2117, 0.6309, 0.8465], ["Lu", 0.7305, 0.5135, 0.9316], ["Lu", 0.345, 0.3334, 0.931], ["O", 0.3273, 0.5637, 0.7843], ["O", 0.9997, 0.5243, 0.6486], ["O", 0.4858, 0.4925, 0.6548], ["Ga", 0.3411, 0.0119, 0.9442], ["O", 0.3585, 0.0609, 0.9047], ["O", 0.6907, 0.1881, 0.9126], ["Lu", 0.8914, 0.4891, 0.7358], ["O", 0.4926, 0.9141, 0.7567], ["O", 0.6266, 0.2482, 0.8584], ["Ga", 0.8162, 0.9795, 0.6746], ["O", 0.8218, 0.6759, 0.9657], ["Lu", 0.6016, 0.5938, 0.6974], ["Ga", 0.8787, 0.3379, 0.7984], ["O", 0.828, 0.8245, 0.6978], ["O", 0.8196, 0.0111, 0.9133], ["O", 0.1902, 0.8383, 0.9619], ["O", 0.5378, 0.8572, 0.9129], ["O", 0.4958, 0.7007, 0.8441], ["O", 0.9689, 0.3169, 0.8307], ["Ga", 0.5296, 0.2899, 0.7301], ["O", 0.535, 0.3746, 0.9044], ["O", 0.3223, 0.1696, 0.6551], ["O", 0.1648, 0.1745, 0.9057]]}, "structure_after_r2scan": {"lattice_angstrom": [[9.228, 5.328, 0.0], [-9.228, 5.328, 0.0], [0.0, 0.0, 44.53]], "sites_fractional": [["Si", 0.0003, 0.5025, 0.6127], ["Si", 0.1653, 0.8346, 0.6146], ["Si", 0.9956, 0.9964, 0.6152], ["Si", 0.1681, 0.3345, 0.6178], ["Si", 0.3312, 0.6663, 0.616], ["Si", 0.3309, 0.1664, 0.6168], ["Si", 0.4966, 0.4977, 0.6176], ["Si", 0.6626, 0.8302, 0.6153], ["Si", 0.4986, 0.001, 0.6162], ["Si", 0.669, 0.3335, 0.6148], ["Si", 0.8306, 0.6639, 0.6142], ["Si", 0.8319, 0.1622, 0.6161], ["C", 0.1683, 0.6694, 0.6005], ["C", 0.3331, 0.0017, 0.6018], ["C", 0.1643, 0.1657, 0.6027], ["C", 0.3324, 0.4998, 0.6022], ["C", 0.4983, 0.8337, 0.6019], ["C", 0.4989, 0.3322, 0.6027], ["C", 0.6632, 0.6641, 0.602], ["C", 0.8306, 0.9969, 0.6012], ["C", 0.6664, 0.1652, 0.6018], ["C", 0.8315, 0.4995, 0.5997], ["C", 0.9977, 0.8318, 0.6009], ["C", 0.9996, 0.3315, 0.6025], ["Si", 0.1676, 0.6676, 0.5586], ["Si", 0.3336, 0.0007, 0.5592], ["Si", 0.1664, 0.1667, 0.5596], ["Si", 0.3331, 0.4998, 0.5596], ["Si", 0.4996, 0.8334, 0.5592], ["Si", 0.4995, 0.333, 0.5596], ["Si", 0.6655, 0.6658, 0.5592], ["Si", 0.8327, 0.9993, 0.5589], ["Si", 0.6666, 0.1661, 0.5592], ["Si", 0.8326, 0.4998, 0.5582], ["Si", 0.9995, 0.833, 0.5587], ["Si", 0.0002, 0.3324, 0.5594], ["C", 0.1667, 0.5, 0.5448], ["C", 0.3333, 0.8333, 0.5448], ["C", 0.1667, 1.0, 0.5448], ["C", 0.3333, 0.3333, 0.5448], ["C", 0.5, 0.6667, 0.5448], ["C", 0.5, 0.1667, 0.5448], ["C", 0.6667, 0.5, 0.5448], ["C", 0.8333, 0.8333, 0.5448], ["C", 0.6667, 1.0, 0.5448], ["C", 0.8333, 0.3333, 0.5448], ["C", 0.0, 0.6667, 0.5448], ["C", 0.0, 0.1667, 0.5448], ["Si", 0.1667, 0.5, 0.5023], ["Si", 0.3333, 0.8333, 0.5023], ["Si", 0.1667, 1.0, 0.5023], ["Si", 0.3333, 0.3333, 0.5023], ["Si", 0.5, 0.6667, 0.5023], ["Si", 0.5, 0.1667, 0.5023], ["Si", 0.6667, 0.5, 0.5023], ["Si", 0.8333, 0.8333, 0.5023], ["Si", 0.6667, 1.0, 0.5023], ["Si", 0.8333, 0.3333, 0.5023], ["Si", 0.0, 0.6667, 0.5023], ["Si", 0.0, 0.1667, 0.5023], ["C", 0.1667, 0.6667, 0.4882], ["C", 0.3333, 0.0, 0.4882], ["C", 0.1667, 0.1667, 0.4882], ["C", 0.3333, 0.5, 0.4882], ["C", 0.5, 0.8333, 0.4882], ["C", 0.5, 0.3333, 0.4882], ["C", 0.6667, 0.6667, 0.4882], ["C", 0.8333, 0.0, 0.4882], ["C", 0.6667, 0.1667, 0.4882], ["C", 0.8333, 0.5, 0.4882], ["C", 0.0, 0.8333, 0.4882], ["C", 0.0, 0.3333, 0.4882], ["Si", 0.1667, 0.6667, 0.4458], ["Si", 0.3333, 0.0, 0.4458], ["Si", 0.1667, 0.1667, 0.4458], ["Si", 0.3333, 0.5, 0.4458], ["Si", 0.5, 0.8333, 0.4458], ["Si", 0.5, 0.3333, 0.4458], ["Si", 0.6667, 0.6667, 0.4458], ["Si", 0.8333, 0.0, 0.4458], ["Si", 0.6667, 0.1667, 0.4458], ["Si", 0.8333, 0.5, 0.4458], ["Si", 0.0, 0.8333, 0.4458], ["Si", 0.0, 0.3333, 0.4458], ["C", 1.0, 0.5, 0.4318], ["C", 0.1667, 0.8333, 0.4318], ["C", 0.0, 0.0, 0.4318], ["C", 0.1667, 0.3333, 0.4318], ["C", 0.3333, 0.6667, 0.4318], ["C", 0.3333, 0.1667, 0.4318], ["C", 0.5, 0.5, 0.4318], ["C", 0.6667, 0.8333, 0.4318], ["C", 0.5, 1.0, 0.4318], ["C", 0.6667, 0.3333, 0.4318], ["C", 0.8333, 0.6667, 0.4318], ["C", 0.8333, 0.1667, 0.4318], ["Si", 1.0, 0.5, 0.3892], ["Si", 0.1667, 0.8333, 0.3892], ["Si", 0.0, 0.0, 0.3892], ["Si", 0.1667, 0.3333, 0.3892], ["Si", 0.3333, 0.6667, 0.3892], ["Si", 0.3333, 0.1667, 0.3892], ["Si", 0.5, 0.5, 0.3892], ["Si", 0.6667, 0.8333, 0.3892], ["Si", 0.5, 1.0, 0.3892], ["Si", 0.6667, 0.3333, 0.3892], ["Si", 0.8333, 0.6667, 0.3892], ["Si", 0.8333, 0.1667, 0.3892], ["C", 0.1667, 0.6667, 0.3751], ["C", 0.3333, 0.0, 0.3751], ["C", 0.1667, 0.1667, 0.3751], ["C", 0.3333, 0.5, 0.3751], ["C", 0.5, 0.8333, 0.3751], ["C", 0.5, 0.3333, 0.3751], ["C", 0.6667, 0.6667, 0.3751], ["C", 0.8333, 0.0, 0.3751], ["C", 0.6667, 0.1667, 0.3751], ["C", 0.8333, 0.5, 0.3751], ["C", 0.0, 0.8333, 0.3751], ["C", 0.0, 0.3333, 0.3751], ["H", 0.1667, 0.6667, 0.351], ["H", 0.3333, 0.0, 0.351], ["H", 0.1667, 0.1667, 0.351], ["H", 0.3333, 0.5, 0.351], ["H", 0.5, 0.8333, 0.351], ["H", 0.5, 0.3333, 0.351], ["H", 0.6667, 0.6667, 0.351], ["H", 0.8333, 0.0, 0.351], ["H", 0.6667, 0.1667, 0.351], ["H", 0.8333, 0.5, 0.351], ["H", 0.0, 0.8333, 0.351], ["H", 0.0, 0.3333, 0.351], ["Si", 0.9982, 0.4998, 0.9994], ["Si", 0.1694, 0.8331, 0.0002], ["Si", 0.0014, 0.0017, 0.9993], ["Si", 0.1697, 0.3333, 0.999], ["Si", 0.336, 0.6661, 0.0001], ["Si", 0.3348, 0.1671, 0.0008], ["Si", 0.5, 0.5019, 0.9997], ["Si", 0.668, 0.8332, 0.0001], ["Si", 0.5034, 0.0012, 0.0005], ["Si", 0.6675, 0.3353, 0.9993], ["Si", 0.8321, 0.6659, 0.0013], ["Si", 0.8323, 0.1641, 0.9996], ["C", 0.1681, 0.6662, 0.0134], ["C", 0.3351, 0.9998, 0.0138], ["C", 0.1681, 0.1668, 0.0139], ["C", 0.3335, 0.5003, 0.014], ["C", 0.5011, 0.8337, 0.0138], ["C", 0.5001, 0.3346, 0.0138], ["C", 0.6659, 0.6669, 0.0146], ["C", 0.8342, 0.9992, 0.0142], ["C", 0.6677, 0.1676, 0.0137], ["C", 0.8341, 0.5, 0.0144], ["C", 0.0029, 0.8344, 0.0133], ["C", 0.0008, 0.3329, 0.0126], ["Si", 0.1667, 0.6664, 0.0564], ["Si", 0.3336, 0.9999, 0.0566], ["Si", 0.1667, 0.1668, 0.0563], ["Si", 0.3332, 0.4998, 0.0564], ["Si", 0.5003, 0.8332, 0.0565], ["Si", 0.5, 0.3339, 0.0563], ["Si", 0.6661, 0.6665, 0.0567], ["Si", 0.8334, 0.9996, 0.0564], ["Si", 0.6669, 0.1669, 0.0563], ["Si", 0.8333, 0.4996, 0.0565], ["Si", 0.0008, 0.8337, 0.0563], ["Si", 1.0, 0.333, 0.0559], ["C", 0.1667, 0.5, 0.0706], ["C", 0.3333, 0.8333, 0.0706], ["C", 0.1667, 1.0, 0.0706], ["C", 0.3333, 0.3333, 0.0706], ["C", 0.5, 0.6667, 0.0706], ["C", 0.5, 0.1667, 0.0706], ["C", 0.6667, 0.5, 0.0706], ["C", 0.8333, 0.8333, 0.0706], ["C", 0.6667, 1.0, 0.0706], ["C", 0.8333, 0.3333, 0.0706], ["C", 0.0, 0.6667, 0.0706], ["C", 0.0, 0.1667, 0.0706], ["Si", 0.1667, 0.5, 0.1131], ["Si", 0.3333, 0.8333, 0.1131], ["Si", 0.1667, 1.0, 0.1131], ["Si", 0.3333, 0.3333, 0.1131], ["Si", 0.5, 0.6667, 0.1131], ["Si", 0.5, 0.1667, 0.1131], ["Si", 0.6667, 0.5, 0.1131], ["Si", 0.8333, 0.8333, 0.1131], ["Si", 0.6667, 1.0, 0.1131], ["Si", 0.8333, 0.3333, 0.1131], ["Si", 0.0, 0.6667, 0.1131], ["Si", 0.0, 0.1667, 0.1131], ["C", 0.1667, 0.6667, 0.1272], ["C", 0.3333, 0.0, 0.1272], ["C", 0.1667, 0.1667, 0.1272], ["C", 0.3333, 0.5, 0.1272], ["C", 0.5, 0.8333, 0.1272], ["C", 0.5, 0.3333, 0.1272], ["C", 0.6667, 0.6667, 0.1272], ["C", 0.8333, 0.0, 0.1272], ["C", 0.6667, 0.1667, 0.1272], ["C", 0.8333, 0.5, 0.1272], ["C", 0.0, 0.8333, 0.1272], ["C", 0.0, 0.3333, 0.1272], ["Si", 0.1667, 0.6667, 0.1696], ["Si", 0.3333, 0.0, 0.1696], ["Si", 0.1667, 0.1667, 0.1696], ["Si", 0.3333, 0.5, 0.1696], ["Si", 0.5, 0.8333, 0.1696], ["Si", 0.5, 0.3333, 0.1696], ["Si", 0.6667, 0.6667, 0.1696], ["Si", 0.8333, 0.0, 0.1696], ["Si", 0.6667, 0.1667, 0.1696], ["Si", 0.8333, 0.5, 0.1696], ["Si", 0.0, 0.8333, 0.1696], ["Si", 0.0, 0.3333, 0.1696], ["C", 1.0, 0.5, 0.1836], ["C", 0.1667, 0.8333, 0.1836], ["C", 0.0, 0.0, 0.1836], ["C", 0.1667, 0.3333, 0.1836], ["C", 0.3333, 0.6667, 0.1836], ["C", 0.3333, 0.1667, 0.1836], ["C", 0.5, 0.5, 0.1836], ["C", 0.6667, 0.8333, 0.1836], ["C", 0.5, 1.0, 0.1836], ["C", 0.6667, 0.3333, 0.1836], ["C", 0.8333, 0.6667, 0.1836], ["C", 0.8333, 0.1667, 0.1836], ["Si", 1.0, 0.5, 0.2262], ["Si", 0.1667, 0.8333, 0.2262], ["Si", 0.0, 0.0, 0.2262], ["Si", 0.1667, 0.3333, 0.2262], ["Si", 0.3333, 0.6667, 0.2262], ["Si", 0.3333, 0.1667, 0.2262], ["Si", 0.5, 0.5, 0.2262], ["Si", 0.6667, 0.8333, 0.2262], ["Si", 0.5, 1.0, 0.2262], ["Si", 0.6667, 0.3333, 0.2262], ["Si", 0.8333, 0.6667, 0.2262], ["Si", 0.8333, 0.1667, 0.2262], ["C", 0.1667, 0.6667, 0.2403], ["C", 0.3333, 0.0, 0.2403], ["C", 0.1667, 0.1667, 0.2403], ["C", 0.3333, 0.5, 0.2403], ["C", 0.5, 0.8333, 0.2403], ["C", 0.5, 0.3333, 0.2403], ["C", 0.6667, 0.6667, 0.2403], ["C", 0.8333, 0.0, 0.2403], ["C", 0.6667, 0.1667, 0.2403], ["C", 0.8333, 0.5, 0.2403], ["C", 0.0, 0.8333, 0.2403], ["C", 0.0, 0.3333, 0.2403], ["H", 0.1667, 0.6667, 0.2644], ["H", 0.3333, 0.0, 0.2644], ["H", 0.1667, 0.1667, 0.2644], ["H", 0.3333, 0.5, 0.2644], ["H", 0.5, 0.8333, 0.2644], ["H", 0.5, 0.3333, 0.2644], ["H", 0.6667, 0.6667, 0.2644], ["H", 0.8333, 0.0, 0.2644], ["H", 0.6667, 0.1667, 0.2644], ["H", 0.8333, 0.5, 0.2644], ["H", 0.0, 0.8333, 0.2644], ["H", 0.0, 0.3333, 0.2644], ["O", 0.1635, 0.851, 0.6515], ["Lu", 0.6957, 0.1977, 0.6863], ["O", 0.8884, 0.7362, 0.8188], ["O", 0.1689, 0.2504, 0.7877], ["O", 0.9892, 0.659, 0.6963], ["O", 0.0353, 0.3467, 0.8966], ["O", 0.0186, 0.045, 0.8401], ["O", 0.6919, 0.3414, 0.6514], ["O", 0.4762, 0.2686, 0.7714], ["O", 0.1595, 0.25, 0.7153], ["O", 0.6733, 0.6615, 0.7477], ["O", 0.1497, 0.836, 0.8593], ["O", 0.716, 0.8968, 0.7995], ["Ga", 0.6673, 0.015, 0.9375], ["O", 0.3163, 0.1459, 0.8265], ["Lu", 0.5566, 0.5615, 0.8708], ["O", 0.7599, 0.7858, 0.8652], ["O", 0.6566, 0.8287, 0.6528], ["Ga", 0.8382, 0.8803, 0.8287], ["O", 0.711, 0.4608, 0.7077], ["O", 0.492, 0.5077, 0.9628], ["Lu", 0.1966, 0.0542, 0.8671], ["O", 0.6963, 0.2463, 0.7378], ["O", 0.4938, 0.0062, 0.6536], ["Ga", 0.8544, 0.802, 0.7397], ["Ga", 0.2091, 0.5002, 0.8825], ["Ga", 0.6226, 0.9789, 0.8202], ["Lu", 0.8386, 0.2604, 0.8707], ["O", 0.8319, 0.6585, 0.6514], ["O", 0.3699, 0.5202, 0.9056], ["O", 0.8905, 0.5073, 0.866], ["Ga", 0.2675, 0.8025, 0.833], ["Ga", 0.044, 0.6742, 0.883], ["O", 0.4576, 0.6591, 0.714], ["Ga", 0.3321, 0.5584, 0.8244], ["O", 0.4352, 0.3703, 0.7108], ["O", 0.9135, 0.3833, 0.6962], ["Lu", 0.5166, 0.7111, 0.7604], ["O", 0.1426, 0.9701, 0.7004], ["Ga", 0.8449, 0.5034, 0.6726], ["O", 0.3375, 0.1579, 0.9633], ["Lu", 0.4905, 0.8304, 0.6845], ["O", 0.8258, 0.1504, 0.9629], ["Ga", 0.1686, 0.6532, 0.9447], ["O", 0.9997, 0.0046, 0.9627], ["O", 0.9485, 0.3081, 0.7619], ["Lu", 0.1717, 0.3991, 0.7507], ["Ga", 0.9962, 0.7051, 0.7909], ["O", 0.9755, 0.9764, 0.6524], ["Lu", 0.1485, 0.594, 0.6861], ["O", 0.2561, 0.3889, 0.8491], ["Ga", 0.5043, 0.6722, 0.9358], ["O", 0.3366, 0.666, 0.9621], ["O", 0.9698, 0.7228, 0.7518], ["Ga", 0.2994, 0.3045, 0.6797], ["O", 0.0038, 0.5142, 0.9624], ["O", 0.8212, 0.1374, 0.6529], ["O", 0.8718, 0.4929, 0.7987], ["O", 0.2085, 0.0187, 0.7587], ["Ga", 0.6831, 0.8899, 0.8831], ["O", 0.9467, 0.7061, 0.9125], ["O", 0.1784, 0.6451, 0.9046], ["O", 0.1862, 0.7678, 0.7949], ["Lu", 0.5404, 0.2311, 0.8165], ["Ga", 0.3158, 0.0007, 0.6788], ["O", 0.4455, 0.9583, 0.8265], ["Ga", 0.9947, 0.8205, 0.6765], ["O", 0.7082, 0.0067, 0.7039], ["O", 0.6615, 0.8327, 0.9628], ["O", 0.1797, 0.339, 0.6547], ["O", 0.3292, 0.6733, 0.6527], ["Ga", 0.55, 0.1949, 0.8952], ["O", 0.3004, 0.827, 0.6999], ["Lu", 0.8646, 0.8328, 0.932], ["O", 0.6965, 0.1608, 0.799], ["Ga", 0.1042, 0.2371, 0.8266], ["O", 0.5024, 0.0014, 0.9624], ["O", 0.6086, 0.4557, 0.835], ["O", 0.924, 0.9957, 0.7475], ["O", 0.7305, 0.0305, 0.8552], ["Lu", 0.2666, 0.8424, 0.7466], ["Ga", 0.1079, 0.0693, 0.7302], ["Lu", 0.0107, 0.1935, 0.9306], ["O", 0.6686, 0.3445, 0.9634], ["O", 0.6566, 0.6527, 0.9163], ["Ga", 0.8023, 0.5446, 0.8341], ["O", 0.1792, 0.328, 0.9622], ["Ga", 0.2849, 0.1683, 0.7851], ["O", 0.4684, 0.1189, 0.7048], ["Lu", 0.7339, 0.0761, 0.7517], ["O", 0.1463, 0.5816, 0.7366], ["O", 0.2155, 0.6149, 0.8465], ["Lu", 0.7454, 0.5049, 0.9308], ["Lu", 0.3527, 0.3267, 0.9308], ["O", 0.3321, 0.5517, 0.7839], ["O", 0.0033, 0.523, 0.6484], ["O", 0.4893, 0.4894, 0.6544], ["Ga", 0.3455, 0.0069, 0.9442], ["O", 0.3631, 0.0494, 0.9045], ["O", 0.694, 0.1708, 0.9122], ["Lu", 0.8944, 0.4782, 0.7357], ["O", 0.4999, 0.9019, 0.7563], ["O", 0.6312, 0.2324, 0.8583], ["Ga", 0.8203, 0.9737, 0.6742], ["O", 0.8239, 0.6681, 0.9651], ["Lu", 0.6055, 0.5851, 0.6964], ["Ga", 0.8831, 0.323, 0.7983], ["O", 0.8313, 0.8168, 0.6977], ["O", 0.8249, 0.0009, 0.9128], ["O", 0.1928, 0.8345, 0.9615], ["O", 0.5412, 0.8435, 0.9125], ["O", 0.499, 0.6826, 0.8432], ["O", 0.9711, 0.2986, 0.8305], ["Ga", 0.5328, 0.2812, 0.7296], ["O", 0.5435, 0.3637, 0.9046], ["O", 0.3236, 0.1639, 0.6546], ["O", 0.1708, 0.1641, 0.9059]]}, "definitions": "The barrier for holes is the channel's valence edge less the insulator's, and that for electrons is the insulator's conduction edge less the channel's. By our own rule, the glass's valence edge passes over one filled level for every 20 anions, which in oxides usually puts it 0.2 to 0.7 eV under the highest, and with nitrogen can put it further. Its conduction edge passes over up to as many empty levels that are spread over fewer than ten atoms.", "run_times": ["r²SCAN and HSE06 on the channel's crystal (8 atoms): 8 s on 16 vCPUs (Intel Xeon).", "melt, quench and vibrations of the glass with PET-MAD, 6 runs (115 atoms): 1,586 to 1,708 s each on 4 vCPUs (AMD EPYC, Intel Xeon).", "r²SCAN relaxation of the glass in the DFT code, 6 runs (115 atoms): 341 to 1,049 s each on 16 vCPUs (Intel Xeon).", "levels of the glass in the DFT code, once with HSE06 and twice with dielectric-dependent PBE0, 6 runs (115 atoms): 651 to 1,281 s each on 16 vCPUs (Intel Xeon).", "melt and quench of the insulator on the channel with PET-MAD, 10 runs (285 atoms): 728 to 1,676 s each on 16 vCPUs (AMD EPYC, Intel Xeon).", "r²SCAN relaxation of the stack in the DFT code, 10 runs (381 atoms): 230 to 863 s each on 16 vCPUs (Intel Xeon)."]}